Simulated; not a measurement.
{"formula": "LaMgPd2Zn2", "space_group": "P-3m1", "property": "orbital make-up of the electronic states", "method": {"name": "r²SCAN, with Löwdin's projections of the states", "program": "our DFT code", "known_error": "In our tests on 61 crystals, our DFT code and VASP agreed within 0.05 eV on a centre and 1 point on a share nine times in ten, but another choice of orbitals often changes a share by 10 to 60% of itself, and typically moves a centre by 0.1 eV, or by 0.3 for an early metal's d and 0.7 for a metal's p."}, "notes": ["Our DFT code projects the states on free atoms' orbitals, made orthogonal by Löwdin's method, and our own script averages over energy, so counts and shares are approximate.", "A shell's centre is the mean energy of the middle 80% of its filled states, over all its element's atoms, and its marks are the means around their 10% and 90% points. Its count includes its share of the bonds, so a formally empty shell has one too.", "In our tests against measurement (in arXiv:1505.05245 and arXiv:2007.11150), r²SCAN put the d states of Zn and Cd 1.6 to 3.2 eV too high.", "Energies are from the Fermi level, and states are counted down to −12 eV, or −17 for La 5d and Zn 3d. A shell may have gaps between its marks, so its centre is a mean and needn't be a level. Weight in a distant band can pull a mark far out, and the centre too.", "Densities of states are of both spins, and are converged to about 5%, except beside narrow peaks and in dips. Those at the Fermi level are averaged over about 0.1 eV, so beside a steep edge they take in its tail.", "The d shell of La is wide enough to take in part of the neighbours' states, so its weight in the filled states and at the Fermi level can be too high.", "The f shell of La is empty in the free atom, so its count is mixed in from other states, and its weight in the filled states and at the Fermi level depends much on the projection."], "caution": "Some of these results are doubtful; see the notes after them.", "values": {"filled_shells": {"La 5d": {"electrons_per_atom": 2.3, "centre_eV": -2.1, "lower_mark_eV": -5.1, "upper_mark_eV": -0.3}, "La 4f": {"electrons_per_atom": 0.2, "centre_eV": -1.7, "lower_mark_eV": -4.3, "upper_mark_eV": -0.2}, "Pd 4d": {"electrons_per_atom": 9.5, "centre_eV": -3.26, "lower_mark_eV": -4.6, "upper_mark_eV": -2.4}, "Zn 3d": {"electrons_per_atom": 10.0, "centre_eV": -7.41, "lower_mark_eV": -7.5, "upper_mark_eV": -7.2}}, "states_at_the_fermi_level_per_eV_per_atom": 0.4, "mean_states_per_eV_per_atom_in_ranges_from_the_fermi_level": {"−1.5 to 0 eV": 0.4, "−0.3 to 0 eV": 0.34, "0 to 0.3 eV": 0.49, "0 to 1.5 eV": 0.6}, "shares_at_the_fermi_level_percent": {"La 5d": 33, "Pd 4d": 12, "La 4f": 4, "the rest": 51}, "states_at_the_fermi_level_per_eV_per_atom_of_its_element": {"La 5d": 0.79, "La 4f": 0.1, "Pd 4d": 0.14, "Zn 3d": 0.006}}, "structure": {"cell": {"a": 4.427, "c": 6.862}, "sites": [["La", "1a", 0, 0, 0], ["Mg", "1b", 0, 0, 0.5], ["Pd", "2d", "1/3", "2/3", 0.301], ["Zn", "2d", "1/3", "2/3", 0.6876]], "relaxed_in": "r²SCAN", "starting_structure": "a calculated one from the Alexandria database"}, "ground_state": {"method": "r²SCAN", "program": "our DFT code", "energy_above_hull_meV_per_atom": 23, "magnetic_order": "none"}, "notes_on_the_results": {"notes": ["Within 1.5 eV of the Fermi level the density of states, per eV and atom and averaged over about 0.1 eV, is highest (0.87) at +0.95 eV. It stays above half of that from +0.08 to +1.38 eV. Within 1.5 eV of the Fermi level it is lowest (0.34) at −0.15 eV.", "The rest of the states lies in shells that aren't named, such as most elements' outer s, or in no orbital, as between the atoms. At the Fermi level it is so large that the named shells are a poor description. Most metals' empty p shells aren't projected on, so their neighbours' counts and shares take in part of that weight."]}, "run_times": {"this_property": ["Our DFT code, r²SCAN single point with density of states (6 atoms, 405 k-points, 2,890-point k-mesh for the density of states): 12 s on 16 vCPUs (AMD EPYC)."]}}